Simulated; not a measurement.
{"material": "amorphous Al₇₆Hf₂₄ oxide", "family": "amorphous high-κ oxides", "design": {"base": "Al", "second": "Hf", "second_percent": 24, "third": null, "third_percent": 0, "fourth": null, "fourth_percent": 0, "nitrogen": 0}, "nominal_atomic_percent": {"Al": 29.01, "Hf": 9.16, "O": 61.83}, "method": "One cell of this glass, which learned potentials quenched from the melt and DFT then relaxed. One cell's values scatter about the glass's. Springs kept the hot anions from pairing. So fast a quench leaves more disorder than a real glass has, and the composition may really crystallise or unmix. VASP then calculated the cells in r²SCAN+rVV10 at one k-point, without spin. A cell counts as relaxed if no force is over 0.15 eV/Å. A learned potential proposes how the ions follow a strain or a field, and directions in which it slides are pinned. That can leave one cell's modulus a fifth too high. The moduli are Voigt's averages, an upper bound. Neighbours are counted within 1.32 times the cation's usual distance to its three nearest anions, and their means are over the cations. The mean bond length averages each kind of bond's median. The formation energy is from the elements' crystals and molecules, whose runs had their own cutoff and k-meshes, with no correction. The electrons' responses are plain r²SCAN's. The spectrum is of independent electrons on a finer mesh, with the empty bands raised by HSE06's shift. Tauc's line is fitted where α is 30,000 to 200,000 per cm, and no gap is given where it ends well below the cells' lowest transitions. The index is at 633 nm, from ε∞ in a finite field, with that spectrum's dispersion.", "check_against_measurements": {"summary": "Against measurements on dense films and bulk glasses of oxides and oxynitrides, this method's mean error, and its root-mean-square error in a change, were: density 1% low and 5% (45 cases); Young's modulus 18% low and 21% (29 cases); index 1% high and 3% (34 cases); dielectric constant κ 3% low and 37% (76 cases); Tauc gap 13% low and 23% (31 cases, and 1 with no value). Over amorphous materials of all sorts, they were 1% high and 2% for 50 bond lengths, and 1% high and 13% for 53 coordination numbers. No formation energy or thermal conductivity was compared.", "properties": {"density": {"bar": "met", "least_change_taken_as_resolved": "12%"}, "Young's modulus": {"bar": "missed, with an error in a change of 21% (23% among films), against a bar of 11% and 64% for predicting no change", "least_change_taken_as_resolved": "26%"}, "refractive index": {"bar": "missed, with an error in a change of 4.1% among films, against a bar of 3.5% and 19% for predicting no change", "least_change_taken_as_resolved": "7%"}, "dielectric constant κ": {"bar": "missed, with an error in a change of 37% (45% among films), against a bar of 15% and 90% for predicting no change", "least_change_taken_as_resolved": "57%"}, "Tauc gap": {"bar": "missed, with an error in a change of 23%, against a bar of 9% and 39% for predicting no change", "least_change_taken_as_resolved": "26%"}, "mean bond length": {"bar": "missed, with an error in a change of 2.7% among films, against a bar of 2% and 22% for predicting no change", "least_change_taken_as_resolved": "4%"}, "mean coordination number": {"bar": "missed, with an error in a change of 13% (15% among films), against a bar of 10% and 69% for predicting no change", "least_change_taken_as_resolved": "17%"}}}, "atoms_in_the_cell": {"Al": 28, "Hf": 9, "O": 60}, "density_g_per_cm3": 5.03, "youngs_modulus_gpa": 146.456, "mean_coordination": 4.973, "mean_bond_length_angstrom": 1.89, "formation_energy_ev_per_atom": -3.369, "static_dielectric_constant": 10.525, "refractive_index": 1.788, "tauc_gap_ev": 6.042, "bulk_modulus_gpa": 111.342, "shear_modulus_gpa": 57.175, "electronic_dielectric_constant": 3.135, "hse06_gap_between_levels_at_gamma_ev": 5.758, "failures": [], "structure_from_the_learned_potential": {"cubic_cell_side_angstrom": 10.317, "positions_angstrom": {"Al": [[5.223, 6.678, 7.686], [4.318, 2.615, 1.904], [7.3, 7.462, 6.207], [4.849, 3.065, 4.737], [1.213, 3.823, 8.515], [7.194, 3.327, 2.539], [9.557, 2.492, 0.934], [10.106, 5.845, 6.5], [7.855, 0.22, 0.726], [2.395, 3.939, 3.318], [9.515, 5.093, 0.069], [2.745, 1.933, 6.884], [8.266, 7.114, 3.676], [4.386, 8.028, 0.086], [2.447, 8.597, 2.767], [7.013, 9.063, 8.934], [2.845, 5.003, 6.149], [1.112, 6.672, 3.841], [6.93, 4.816, 8.571], [1.635, 6.381, 9.221], [2.893, 0.913, 4.352], [0.32, 0.536, 2.834], [9.068, 2.258, 8.507], [4.891, 9.933, 2.391], [6.862, 2.054, 6.834], [7.57, 4.648, 5.365], [6.967, 6.089, 1.023], [9.946, 4.516, 3.271]], "Hf": [[4.655, 1.098, 9.581], [10.152, 2.389, 5.691], [1.875, 9.729, 8.818], [9.497, 9.369, 6.327], [2.468, 7.932, 6.125], [5.189, 9.999, 6.063], [7.775, 0.227, 3.652], [4.085, 5.031, 0.221], [9.89, 8.245, 0.928]], "O": [[5.59, 1.038, 7.613], [8.188, 7.03, 1.932], [3.778, 9.568, 9.64], [9.298, 4.211, 1.616], [9.251, 9.923, 2.104], [5.649, 2.697, 3.199], [9.694, 6.168, 4.058], [3.115, 6.862, 10.084], [8.913, 1.328, 10.018], [0.698, 3.438, 4.251], [9.136, 4.374, 6.204], [4.458, 0.934, 1.366], [4.374, 10.084, 4.092], [2.75, 7.502, 4.125], [2.803, 1.317, 8.523], [6.462, 0.187, 9.877], [10.002, 3.534, 9.692], [7.455, 3.164, 8.267], [5.627, 7.947, 8.92], [6.516, 4.501, 1.506], [4.069, 1.733, 5.663], [3.098, 2.275, 3.266], [0.556, 5.429, 8.036], [3.581, 4.337, 4.724], [0.728, 8.559, 5.405], [0.532, 1.931, 1.886], [8.567, 1.473, 6.858], [7.162, 6.268, 4.74], [0.347, 2.53, 7.645], [3.27, 9.664, 6.668], [7.561, 9.086, 7.252], [5.533, 8.017, 6.215], [8.25, 3.806, 3.896], [4.578, 2.963, 0.055], [6.632, 9.811, 2.198], [9.649, 0.737, 4.442], [1.305, 5.236, 2.817], [9.111, 7.297, 6.576], [3.604, 4.268, 2.006], [1.392, 5.945, 5.625], [1.876, 10.188, 3.293], [0.975, 9.387, 0.187], [0.207, 10.093, 7.76], [0.199, 6.525, 0.034], [2.248, 4.644, 9.678], [5.23, 5.185, 8.824], [8.068, 8.697, 4.538], [1.729, 7.828, 8.084], [1.63, 1.375, 5.623], [3.66, 6.339, 6.906], [6.707, 0.829, 5.212], [6.862, 5.958, 7.179], [5.37, 6.709, 0.84], [7.958, 1.795, 1.981], [0.847, 7.875, 2.499], [3.886, 8.644, 1.777], [2.534, 3.657, 7.189], [7.912, 5.602, 9.837], [6.268, 3.467, 5.81], [8.288, 8.899, 10.156]]}}, "structure_relaxed_by_dft": {"cubic_cell_side_angstrom": 10.312, "positions_angstrom": {"Al": [[5.22, 6.671, 7.68], [4.308, 2.615, 1.898], [7.292, 7.457, 6.203], [4.844, 3.059, 4.732], [1.22, 3.813, 8.516], [7.189, 3.332, 2.532], [9.554, 2.492, 0.927], [10.097, 5.84, 6.512], [7.854, 0.213, 0.725], [2.39, 3.943, 3.321], [9.516, 5.091, 0.065], [2.745, 1.927, 6.884], [8.259, 7.123, 3.672], [4.379, 8.026, 0.091], [2.449, 8.591, 2.772], [7.003, 9.053, 8.936], [2.841, 5.002, 6.144], [1.098, 6.689, 3.863], [6.935, 4.805, 8.558], [1.634, 6.374, 9.223], [2.893, 0.91, 4.352], [0.322, 0.534, 2.827], [9.069, 2.249, 8.498], [4.893, 9.926, 2.395], [6.861, 2.044, 6.823], [7.559, 4.654, 5.365], [6.966, 6.09, 1.015], [9.942, 4.526, 3.269]], "Hf": [[4.65, 1.099, 9.583], [10.152, 2.388, 5.686], [1.882, 9.726, 8.807], [9.485, 9.36, 6.318], [2.468, 7.931, 6.128], [5.188, 10.0, 6.069], [7.77, 0.246, 3.641], [4.096, 5.035, 0.227], [9.889, 8.24, 0.93]], "O": [[5.587, 1.035, 7.615], [8.184, 7.029, 1.926], [3.777, 9.561, 9.642], [9.299, 4.213, 1.615], [9.244, 9.92, 2.1], [5.648, 2.7, 3.193], [9.68, 6.17, 4.058], [3.113, 6.858, 10.08], [8.911, 1.321, 10.012], [0.696, 3.433, 4.239], [9.129, 4.373, 6.199], [4.45, 0.93, 1.37], [4.373, 10.077, 4.097], [2.753, 7.496, 4.131], [2.796, 1.324, 8.528], [6.455, 0.182, 9.878], [9.995, 3.527, 9.691], [7.457, 3.153, 8.257], [5.617, 7.942, 8.917], [6.511, 4.496, 1.483], [4.073, 1.73, 5.666], [3.106, 2.278, 3.277], [0.552, 5.422, 8.044], [3.583, 4.337, 4.725], [0.717, 8.529, 5.387], [0.541, 1.921, 1.866], [8.57, 1.462, 6.846], [7.157, 6.274, 4.733], [0.347, 2.53, 7.641], [3.26, 9.672, 6.673], [7.553, 9.081, 7.251], [5.524, 8.011, 6.221], [8.241, 3.812, 3.892], [4.582, 2.962, 0.055], [6.634, 9.807, 2.192], [9.642, 0.753, 4.422], [1.306, 5.251, 2.834], [9.1, 7.289, 6.579], [3.591, 4.267, 2.002], [1.384, 5.943, 5.637], [1.877, 10.185, 3.292], [0.98, 9.376, 0.182], [0.224, 10.095, 7.735], [0.206, 6.52, 0.046], [2.256, 4.637, 9.675], [5.236, 5.173, 8.815], [8.07, 8.707, 4.528], [1.728, 7.817, 8.079], [1.63, 1.372, 5.62], [3.656, 6.333, 6.906], [6.705, 0.829, 5.216], [6.86, 5.945, 7.168], [5.367, 6.709, 0.842], [7.957, 1.802, 1.974], [0.837, 7.888, 2.511], [3.885, 8.64, 1.781], [2.526, 3.653, 7.177], [7.912, 5.6, 9.825], [6.265, 3.462, 5.804], [8.288, 8.889, 10.147]]}}, "run_times": ["melt and quench on the learned potential PET-MAD-S 1.6 (with VASP's single points, to correct its pressure), 6 runs (97 to 102 atoms): 4,713 to 5,600 s each on 4 vCPUs (AMD EPYC, Intel Xeon).", "r²SCAN+rVV10 relaxation in VASP, 6 runs (97 to 102 atoms): 201 to 597 s each on 16 vCPUs (AMD EPYC, Intel Xeon).", "r²SCAN response to a field in VASP, 4 runs (97 to 102 atoms): 505 to 819 s each on 16 vCPUs (AMD EPYC, Intel Xeon).", "r²SCAN+rVV10 force constants in VASP, 4 runs (97 to 102 atoms): 558 to 640 s each on 16 vCPUs (AMD EPYC, Intel Xeon).", "r²SCAN+rVV10 elastic constants in VASP, 6 runs (97 to 102 atoms): 595 to 1,045 s each on 16 vCPUs (AMD EPYC, Intel Xeon).", "HSE06 levels in VASP, 4 runs (97 to 102 atoms): 104 to 175 s each on 16 vCPUs (AMD EPYC).", "r²SCAN optical spectrum in VASP, 4 runs (97 to 102 atoms): 304 to 731 s each on 16 vCPUs (AMD EPYC, Intel Xeon)."]}